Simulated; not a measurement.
{"formula": "AcCuIrO5", "space_group": "P-1", "property": "altermagnetism and spin splitting", "method": {"name": "r²SCAN+U (U = 3 eV on Cu)", "program": "dft", "known_error": "Its classing of a given order agreed with a second analysis for all 137 antiferromagnets in our tests, so it is as sure as the calculated order and structure."}, "notes": ["These values belong to the calculated collinear order, which may well not be the real one, and another order would have others.", "The values leave out spin–orbit coupling.", "The remaining notes are on the crystal's structure and ground state.", "The magnetic orders were compared without spin–orbit coupling, which is strong on Ir, and can change which is lowest.", "r²SCAN+U can choose the wrong magnetic order, or give one to a crystal that really has none.", "Where Cu is beyond divalent, the gap and the moments can be false: r²SCAN with a U gave both to LaCuO₃, whose films are paramagnetic metals (Wang et al., arXiv:2504.07369, 2025).", "With a U, an order of the d orbitals can distort a crystal far more than it really does."], "caution": "The crystal's structure or ground state is in some doubt; see the notes after the results.", "values": {"is_altermagnet": false, "largest_spin_moment_within_a_sphere_μB": 0.79, "best_other_order_less_best_altermagnet_meV_per_magnetic_atom": -7.8}, "structure": {"cell": {"a": 5.368, "b": 5.892, "c": 7.058, "alpha": 98.06, "beta": 93.35, "gamma": 112.78}, "sites": [["Cu", "2i", 0.4177, 0.8095, 0.3081], ["Ac", "2i", 0.3145, 0.6276, 0.7807], ["Ir", "1a", 0, 0, 0], ["Ir", "1b", 0, 0, 0.5], ["O", "2i", 0.0915, 0.7208, 0.4268], ["O", "2i", 0.183, 0.0268, 0.7609], ["O", "2i", 0.2197, 0.3534, 0.0809], ["O", "2i", 0.2936, 0.9081, 0.0952], ["O", "2i", 0.3782, 0.2383, 0.4849]], "relaxed_in": "r²SCAN+U (U = 3 eV on Cu)", "starting_structure": "a calculated one from the Alexandria database"}, "ground_state": {"method": "r²SCAN+U", "program": "dft", "energy_above_hull_meV_per_atom": 11, "magnetic_order": "antiferromagnetic"}, "notes_on_the_results": {"notes": ["In the calculated order, spins are parallel out to 3.04 Å, and opposed in all of the Cu–Cu pairs at 3.10 Å and in all of the Cu–Ir2 pairs at 3.16 Å. An element's sites are numbered as they come in the structure. The real crystal's pattern can be another.", "It isn't an altermagnet, since a translation takes one spin's atoms to the other's, which makes the two spins' bands the same at every k-point. Of the orders that were searched, the best altermagnet lies 7.8 meV per Cu or Ir atom higher. That compares the best order of each sort on the structure and k-points of the search's rougher runs, and so leaves out what each gains by relaxing.", "The remaining notes are on the crystal's structure and ground state.", "The crystal's relaxation began in space group C2/c with 16 atoms in the primitive cell, and didn't keep that symmetry.", "Against the structure on which the magnetic orders were first compared, the lowest one's relaxation strains the crystal by up to 5.7% and shifts atoms by up to 0.75 Å.", "The crystal has moments on Ir, which has no U, and in our tests on such compounds the gap in r²SCAN+U was typically a third of HSE06's."]}}